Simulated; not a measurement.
{"formula": "Ti4CSb", "space_group": "C2/c", "property": "Mössbauer parameters", "of": {"nucleus": "121Sb"}, "method": {"name": "r²SCAN", "program": "dft", "known_error": "In our tests its isomer shifts missed 16 measured ones by 0.5 mm/s on average, and its quadrupole couplings missed 83 measured ones of various elements, three of them Sb's, by 10% in the median."}, "notes": ["The parameters are for atoms at rest. Velocities are for the γ ray of 37.13 keV. The coupling is eQVzz, for the ground level's tabulated quadrupole moment Q of −543 mb (Stone, IAEA, INDC(NDS)-0833, 2021).", "The isomer shift is against InSb, from the density at the nucleus by a straight line that is fitted to the measured shifts of 16 sites. In our tests that line put InSb itself at +0.47 mm/s, and not at zero. How well it ranks similar crystals hasn't been tested.", "Spin–orbit coupling is left out, which can move the gradients at and beside Sb. In our tests it moved some heavy elements' by next to nothing, and Bi's in Bi₂Se₃ by over half."], "structure": {"cell": {"a": 12.795, "b": 5.082, "c": 6.061, "beta": 105.36}, "sites": [["Ti", "8f", 0.0991, 0.0867, 0.9487], ["Ti", "8f", 0.1957, 0.429, 0.6684], ["C", "4c", 0.25, 0.25, 0], ["Sb", "4e", 0, 0.385, 0.25]], "relaxed_in": "r²SCAN", "starting_structure": "a calculated one from the Alexandria database"}, "values": {"sites": {"Sb": {"isomer_shift_mm_per_s": 1.7, "quadrupole_coupling_mm_per_s": -3.13, "Vzz_1e21_V_per_m2": 7.14, "asymmetry": 0.62, "Vzz_axis": "at 62° to its shortest bond (to Ti)"}}}, "ground_state": {"method": "r²SCAN", "program": "dft", "energy_above_hull_meV_per_atom": 106, "magnetic_order": "none"}, "notes_on_the_results": {"notes": ["By Löwdin's projections, Sb's valence shell holds 1.56 s and 3.83 p electrons, of which the p orbital along the axis of Vzz holds 1.23 electrons, and the two across it 1.30 each on average. These counts move charge from anions to cations, so they compare only between sites with like neighbours, and to about 0.03 electron. In our tests an imbalance of under 0.2 electron followed the gradient poorly. In a few test crystals an s electron was worth about −19 mm/s of shift, and a p electron +1."]}, "run_times": {"this_property": ["r²SCAN single point with electric field gradients, 2 runs (12 atoms): 16 s (480 k-points) and 31 s (1,024 k-points) on 16 vCPUs (Intel Xeon).", "r²SCAN single point (12 atoms, 480 k-points): 10 s on 16 vCPUs (AMD EPYC).", "Together these used 15 vCPU-minutes."]}}